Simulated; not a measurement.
{"formula": "Na3PbIn3O8", "space_group": "R-3m", "property": "effective masses", "method": {"name": "r²SCAN without spin–orbit coupling or phonons, as the bare bands' conductivity masses, averaged over each edge's carriers at 300 K", "program": "The DFT code and BoltzTraP2 26.3.1", "known_error": "We have no test on bands as narrow as its holes', whose masses depend strongly on the functional, and whose real carriers often hop as small polarons, while in our tests the electrons' masses of 12 semiconductors were 8% off HSE06's."}, "notes": ["A carrier's mass is the harmonic mean over directions.", "The distance to the next band is the least at one k-point, among the states within 0.1 eV of the edge.", "Spin–orbit coupling on its heavy atoms can change the masses markedly.", "The remaining notes are on the crystal's structure and ground state.", "The gap of an oxide of Zn, Cd, In or tetravalent Sn in r²SCAN is often half the real one."], "structure": {"cell": {"a": 6.518, "c": 16.522}, "sites": [["Na", "9d", 0.5, 0, 0.5], ["Pb", "3a", 0, 0, 0], ["In", "9e", 0.5, 0, 0], ["O", "6c", 0, 0, 0.2637], ["O", "18h", 0.1643, 0.8357, 0.0692]], "relaxed_in": "r²SCAN", "starting_structure": "a calculated one from the Alexandria database"}, "values": {"electron_mass_mₑ": 0.34, "electron_masses_by_direction_mₑ": {"in the ab plane": 0.31, "along c": 0.43}, "electron_density_of_states_mass_mₑ": 0.34, "effective_density_of_conduction_states_at_300_K_per_cm3": 4.9e+18, "conduction_bottom_at": "Γ", "distance_to_the_next_conduction_band_eV": 2.63, "hole_mass_mₑ": 3.6, "hole_masses_by_direction_mₑ": {"in the ab plane": 2.9, "along c": 7.9}, "hole_density_of_states_mass_mₑ": 9.6, "effective_density_of_valence_states_at_300_K_per_cm3": 7.5e+20, "valence_top_at": "Γ", "distance_to_the_next_valence_band_eV": 0.0}, "ground_state": {"method": "r²SCAN", "program": "dft", "energy_above_hull_meV_per_atom": 36, "magnetic_order": "none"}, "notes_on_the_results": {"notes": ["Two bands meet at the valence top, to within 5 meV."]}, "run_times": {"this_property": ["r²SCAN single point with band energies, 2 runs (15 atoms, 4×4×4 k-mesh): 10 s (bands at 12 k-points) and 15 s (bands at 40 k-points) on 4 vCPUs (Intel Xeon).", "r²SCAN single point with band energies, 4 runs (15 atoms, 4×4×4 k-mesh): from 10 s (bands at 245 k-points) to 25 s (bands at 320 k-points) on 16 vCPUs (Intel Xeon), summing to 62 s.", "BoltzTraP2, band interpolation and Boltzmann transport (15 atoms, 9 bands, 433 irreducible k-points): 22 s on 4 vCPUs (AMD EPYC).", "Together these used 20 vCPU-minutes."]}}